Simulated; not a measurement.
{"formula": "U2PH2S", "space_group": "P-3m1", "property": "Bader charges", "method": {"name": "r²SCAN, with Bader's analysis of the density", "program": "our DFT code", "known_error": "In our tests on over 100 crystals, our DFT code's and VASP's mean charges of an element differed by 0.01 e in the median, and by about 0.3 e at most, in perchlorates, where our DFT code's match a calculation with all the electrons."}, "notes": ["A Bader charge is not an oxidation state: in a salt it's usually smaller, and in an alloy it also counts how the atoms share the space.", "Our own script averages the atoms' charges, and gives any maximum of the density on a bond between two like atoms of a non-metal or metalloid to those atoms.", "Electrons between the atoms, as in an electride, count as an atom's unless the density has a maximum there.", "The values leave out spin–orbit coupling.", "The remaining notes are on the crystal's structure and ground state.", "A partly filled 5f shell has several states in r²SCAN, and a calculation can end in one that is up to 0.1 eV per atom above the lowest, with another gap and another ranking of the magnetic orders. In our tests, r²SCAN's volumes for metals with moments on uranium ran from 4% too small to 7% too large.", "DFT can miss strong correlation in the 5f bands of uranium, so the real states at the Fermi level may be quite different.", "r²SCAN can give a metal moments that are too large, or that the real one lacks, and can choose the wrong order."], "caution": "The crystal's structure or ground state is in some doubt; see the notes after the results.", "values": {"mean_charges_e": {"U": 1.87, "P": -1.39, "H": -0.56, "S": -1.24}, "mean_basin_volumes_Å3": {"U": 19.0, "P": 22.9, "H": 6.1, "S": 22.2}}, "structure": {"cell": {"a": 3.852, "c": 7.422}, "sites": [["U", "2d", "1/3", "2/3", 0.2473], ["P", "1a", 0, 0, 0], ["H", "2d", "1/3", "2/3", 0.7469], ["S", "1b", 0, 0, 0.5]], "relaxed_in": "r²SCAN", "starting_structure": "a calculated one from the Alexandria database"}, "ground_state": {"method": "r²SCAN", "program": "our DFT code", "energy_above_hull_meV_per_atom": 0, "magnetic_order": "antiferromagnetic"}, "notes_on_the_results": {"notes": ["The remaining notes are on the crystal's structure and ground state.", "The ground state's moments on uranium are the spins alone, without the orbital moments that spin–orbit coupling brings. The real moments on uranium, and their order, may be quite different, and in many such metals they vanish."]}, "run_times": {"this_property": ["Our DFT code, r²SCAN single point with Bader charges (12 atoms, 676 k-points, spin-polarised): 28 s on 16 vCPUs (Intel Xeon)."]}}